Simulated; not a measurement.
{"formula": "CaZnZr2N4", "space_group": "Cmcm", "property": "band gap under pressure", "method": {"name": "r²SCAN, from cells of slightly less and more volume with the shape and atoms relaxed, at 0 K", "program": "dft", "known_error": "In our tests of r²SCAN on nine mostly stiff crystals without moments, the gap's dE/d ln V was on average 1.0 eV from the measured one and its dE/dP 7 meV per GPa, though a soft crystal's error per GPa can be many times that."}, "structure": {"cell": {"a": 3.292, "b": 10.957, "c": 11.327}, "sites": [["Ca", "4c", 0, 0.101, 0.25], ["Zn", "4c", 0, 0.8385, 0.25], ["Zr", "8f", 0, 0.3667, 0.0506], ["N", "4a", 0, 0, 0], ["N", "4c", 0, 0.4403, 0.25], ["N", "8f", 0, 0.2608, 0.6059]], "relaxed_in": "r²SCAN", "starting_structure": "a calculated one from the Alexandria database"}, "values": {"gap_slope_with_pressure_meV_per_GPa": -16.2, "gap_slope_with_log_volume_eV": 2.66, "least_direct_gap_slope_with_log_volume_eV": 2.47, "hydrostatic_bulk_modulus_GPa": 164}, "ground_state": {"method": "r²SCAN", "program": "dft", "energy_above_hull_meV_per_atom": 47, "band_gap_eV": 0.87, "magnetic_order": "none"}, "notes_on_the_results": {"notes": ["With 2% less and more volume (steps of 0.02 in ln V), and the shape and atoms relaxed, the pressure changes by +3.44 and −3.13 GPa, which is a bulk modulus of 164 GPa. Each 1% of volume changes a by 0.29%, b by 0.34% and c by 0.38%.", "The r²SCAN gap changes by −54 meV when squeezed and by +53 meV when stretched, so dE/d ln V is 2.66 eV and dE/dP is −16.2 meV per GPa.", "The least direct gap changes by −48 meV when squeezed and by +51 meV when stretched, so its dE/d ln V is 2.47 eV and its dE/dP is −15.1 meV per GPa.", "The remaining notes are on the crystal's structure and ground state.", "At its size, the gap in r²SCAN is typically 20 to 40% too narrow, by our tests, and can be under half the real one."]}, "run_times": {"this_property": ["r²SCAN relaxation in a fixed cell, 6 runs (16 atoms, 192 k-points): from 14 s (2 steps) to 24 s (3 steps) on 16 vCPUs, summing to 2.0 min.", "r²SCAN single point with band energies, 3 runs (16 atoms, 180 k-points, bands at 29 k-points): 21 to 22 s each on 4 vCPUs (Intel Xeon), summing to 65 s.", "Together these used 36 vCPU-minutes."]}}